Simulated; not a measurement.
{"formula": "Yb2Pt", "space_group": "Pnma", "property": "orbital make-up of the electronic states", "method": {"name": "r²SCAN, with Löwdin's projections of the states", "program": "our DFT code", "known_error": "In our tests on 61 crystals, our DFT code and VASP agreed within 0.05 eV on a centre and 1 point on a share nine times in ten, but another choice of orbitals often changes a share by 10 to 60% of itself, and typically moves a centre by 0.1 eV, or by 0.3 for an early metal's d and 0.7 for a metal's p."}, "notes": ["Our DFT code projects the states on free atoms' orbitals, made orthogonal by Löwdin's method, and our own script averages over energy, so counts and shares are approximate.", "A shell's centre is the mean energy of the middle 80% of its filled states, over all its element's atoms, and its marks are the means around their 10% and 90% points. Its count includes its share of the bonds, so a formally empty shell has one too.", "Energies are from the Fermi level, and states are counted down to −12 eV, or −17 for Yb 5d. A shell may have gaps between its marks, so its centre is a mean and needn't be a level. Weight in a distant band can pull a mark far out, and the centre too.", "Densities of states are of both spins, and are converged to about 5%, except beside narrow peaks and in dips. Those at the Fermi level are averaged over about 0.1 eV, so beside a steep edge they take in its tail.", "The rest of the states lies in shells that aren't named, such as most elements' outer s, or in no orbital, as between the atoms. Most metals' empty p shells aren't projected on, so their neighbours' counts and shares take in part of that weight.", "The d shell of Yb is wide enough to take in part of the neighbours' states, so its weight in the filled states and at the Fermi level can be too high.", "These states are calculated without spin–orbit coupling, which would split Pt 5d and Yb 4f.", "The remaining notes are on the crystal's structure and ground state.", "r²SCAN binds trivalent Yb too weakly, by about 0.6 eV for each Yb atom beyond its usual error, and divalent YbCl₂ by 0.4, in our tests against measurement. It also puts Yb's filled 4f levels too high, which narrows the gap of a compound of divalent Yb or closes it."], "structure": {"cell": {"a": 7.504, "b": 4.369, "c": 8.92}, "sites": [["Yb", "4c", 0.0236, 0.25, 0.1674], ["Yb", "4c", 0.1447, 0.25, 0.5694], ["Pt", "4c", 0.2555, 0.25, 0.8801]], "relaxed_in": "r²SCAN", "starting_structure": "a calculated one from the Materials Project"}, "values": {"filled_shells": {"Yb 5d": {"electrons_per_atom": 1.6, "centre_eV": -2.62, "lower_mark_eV": -4.5, "upper_mark_eV": -0.4}, "Yb 4f": {"electrons_per_atom": 13.7, "centre_eV": -0.32, "lower_mark_eV": -0.4, "upper_mark_eV": -0.2}, "Pt 5d": {"electrons_per_atom": 9.0, "centre_eV": -3.49, "lower_mark_eV": -3.9, "upper_mark_eV": -3.0}}, "states_at_the_fermi_level_per_eV_per_atom": 0.68, "mean_states_per_eV_per_atom_in_ranges_from_the_fermi_level": {"−1.5 to 0 eV": 6.45, "−0.3 to 0 eV": null, "0 to 0.3 eV": 0.71, "0 to 1.5 eV": 0.82}, "shares_at_the_fermi_level_percent": {"Yb 4f": 61, "Yb 5d": 26, "Pt 5d": 5, "the rest": 9}, "states_at_the_fermi_level_per_eV_per_atom_of_its_element": {"Yb 5d": 0.26, "Yb 4f": 0.62, "Pt 5d": 0.1}}, "ground_state": {"method": "r²SCAN", "program": "our DFT code", "energy_above_hull_meV_per_atom": 0, "magnetic_order": "none"}, "notes_on_the_results": {"notes": ["No value is given for the mean density of states from −0.3 to 0 eV, since the k-mesh may be too coarse for it.", "Within 1.5 eV of the Fermi level the density of states, per eV and atom and averaged over about 0.1 eV, is highest (34.00) at −0.30 eV. It stays above half of that from −0.42 to −0.18 eV. Within 1.5 eV of the Fermi level it is lowest (0.35) at −0.85 eV."]}, "run_times": {"this_property": ["Our DFT code, r²SCAN single point with density of states (12 atoms, 160 k-points, 1,080-point k-mesh for the density of states): 68 s on 16 vCPUs (AMD EPYC)."]}}